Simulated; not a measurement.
{"step": "Al(CH3)Cl2* → Al(CH3)Cl* + Cl*", "face": "Mo(111)", "about": "Part of a network of reactions for the thermal atomic layer deposition of Mo on itself. The slab was cut from the crystal at rev-vdW-DF2's lattice (a = 3.149 Å), and is 9.7 Å thick, with its lowest 50% of atoms held. In rev-vdW-DF2 its surface energy is 8% above that of the lowest face that was tried, (110). In rev-vdW-DF2's tests of this slab with Cl, CO and an adatom, a finer k-mesh than the energies' moved an energy of adsorption by up to 0.03 eV (1.5%), a wider cell (where the site was the same) by 0.010 eV (0.6%), and more held layers by 0.06 eV (3.7%), where the percentages are of those energies' mean size.", "method": "Plane-wave PAW DFT in our DFT code. rev-vdW-DF2 made the structures and vibrations, from starts that learned potentials proposed, and r²SCAN+rVV10, optB88-vdW and RPBE are single points on those structures. optB88-vdW is close kin to rev-vdW-DF2, so their agreement shows little, and RPBE has no dispersion, so it binds large fragments too weakly. A star marks what is adsorbed. Each fragment is alone in its cell on a clean face, where a film that grows is crowded and rough. Energies are electronic, with no zero-point energy unless they say so. The slab is Mo84, with its lowest 42 atoms held, in a cell of 1.20 nm² by 25 Å, with a dipole correction. Its k-mesh is 2×2 shifted for structures and 3×3 shifted for energies, which are extrapolated from a Gaussian smearing of 0.2 eV. Each energy had a search for lower electronic states. rev-vdW-DF2's also tested for a magnet, and the other methods have spin only where it found one. Wavenumbers are with the slab held still, so by the reduced mass the stretch of a bond to one of its atoms is too low, by up to about half where that atom is much the lighter. Reactants and products are each at their lowest found, and apart, from runs that aren't among those timed here. Free molecules and solids were relaxed in rev-vdW-DF2 too, in cells and meshes of their own, and each method has one cutoff for them and the slab. Atoms count as bonded within 1.22 times the sum of their covalent radii plus 0.1 Å, and hollows of different stacking aren't told apart.", "search": "The learned potential PET-MAD began 18 scans and 40 guesses with the bonds half made, and refined the lowest, which it also tried at 24 other places. Another learned potential climbed from 32 copies of the lowest tops. DFT tried 2 of the lowest paths, and a lower one may exist. Moves between sites and conformers are taken to be faster than the step. One calculator jumped between all these structures, which is the likely cause of any warning on its trajectory's energy.", "known_errors": ["Against 15 barriers of small molecules on Ru, Rh, Ir and NiAl, derived from measurements (three are those of functionals that match molecular beams, one of them RPBE), the mean absolute error was 0.41 eV (46% of the mean size) in rev-vdW-DF2, 0.50 (55%) in r²SCAN+rVV10, 0.35 (39%) in optB88-vdW and 0.16 (18%) in RPBE. On average rev-vdW-DF2 put the 7 from the gas 0.56 eV (77%) too low, the 5 splittings on the surface 0.29 eV (31%) too low and the 3 recombinations 0.28 eV (22%) too high. In rev-vdW-DF2, 29 differences between them of over 0.2 eV (0.87 on average) were 58% off, and 86% had the right sign. So rev-vdW-DF2 missed our pass mark (0.2 eV and 25%, with differences under 50% off and 85% right in sign). RPBE met it. Trends between faces are barely tested. No measured case had a halogen, a precursor or a large ligand, or was on Mo or a silicide.", "In all 26 whole reactions that were checked against tabulated enthalpies (of metal halides, carbonyls and RuO₄), all four methods put the way from the gaseous precursor to the film too far uphill, by a mean 1.6 to 1.9 eV a molecule (47% to 57% of the mean size). Their spread doesn't show this error, and how it's shared among the steps is unknown.", "A random 162 steps were searched again on PET-MAD alone, about three times as hard and from another seed. In rev-vdW-DF2 its top was over 0.1 eV lower (about 14% of a typical barrier) in 24, and that much higher in 11. Only 10 of the lower ones were converged saddles that lead to the products, and those were at most 0.5 eV lower.", "As a test of the program alone, VASP made r²SCAN+rVV10 single points on the same structures for 1099 steps of smaller fragments without spin. Its barriers differed from our DFT code's by a mean 0.004 eV (0.6% of their mean size), and by at most 0.03."], "outcome": "The top is a saddle that was converged on DFT's forces, with a negative curvature along its mode. DFT relaxations from its two sides gave the structures before and after it. Those could stop at 0.05 eV/Å, so either may be a shelf and no true minimum.", "top_above_the_reactants_eV": {"rev-vdW-DF2": 0.27, "r²SCAN+rVV10": 0.26, "optB88-vdW": 0.28, "RPBE": 0.35, "range": "0.09 eV, 31% of their mean size (0.02 eV without RPBE)"}, "top_above_the_free_molecule_eV": {"rev-vdW-DF2": -3.28, "r²SCAN+rVV10": -3.76, "optB88-vdW": -3.15, "RPBE": -2.08, "range": "1.68 eV, 55% of their mean size (0.61 eV without RPBE)", "signs": "agree"}, "reaction_energy_eV": {"rev-vdW-DF2": -0.13, "r²SCAN+rVV10": -0.17, "optB88-vdW": -0.12, "RPBE": -0.1, "range": "0.07 eV, 54% of their mean size (0.05 eV without RPBE)", "signs": "agree"}, "rates": {"about": "By transition-state theory, at kT/h over the highest in free energy of the top and the two sides, with no tunnelling, diffusion or count of equivalent paths. Where two fragments meet, a constant is per site, and is to be multiplied by both coverages. The adsorbate's atoms vibrate harmonically on a rigid slab, with imaginary modes and those under 50 cm⁻¹ raised to that, which understates the entropy of what is loosely bound.", "°C": [200, 300, 400], "forward": {"rev-vdW-DF2_zero_point_change_to_the_top_eV": 0.0, "rev-vdW-DF2_prefactor_over_the_top_at_300_°C_per_s": "2.0e+12", "log10_rate_constant_per_s": {"rev-vdW-DF2": [9.5, 10.0, 10.3], "r²SCAN+rVV10": [9.6, 10.0, 10.4], "optB88-vdW": [9.3, 9.9, 10.2], "RPBE": [8.6, 9.3, 9.7], "range": [1.0, 0.7, 0.7], "range_without_RPBE": [0.3, 0.1, 0.2]}}, "backward": {"rev-vdW-DF2_zero_point_change_to_the_top_eV": 0.01, "rev-vdW-DF2_prefactor_over_the_top_at_300_°C_per_s": "8.8e+11", "log10_rate_constant_per_s": {"rev-vdW-DF2": [7.6, 8.3, 8.9], "r²SCAN+rVV10": [7.3, 8.1, 8.7], "optB88-vdW": [7.6, 8.3, 8.9], "RPBE": [7.1, 8.0, 8.6], "range": [0.5, 0.3, 0.3], "range_without_RPBE": [0.3, 0.2, 0.2]}}, "from_the_gas": {"about": "Of an ideal gas that is trapped at every collision, and then either leaves or takes this step, on 15 sites a nm².", "collisions_per_site_and_s_at_10_Pa": [7600.0, 6900.0, 6400.0], "log10_chance_per_collision": {"rev-vdW-DF2": [0.0, 0.0, 0.0], "r²SCAN+rVV10": [0.0, 0.0, 0.0], "optB88-vdW": [0.0, 0.0, 0.0], "RPBE": [0.0, 0.0, 0.0], "range": [0.0, 0.0, 0.0], "range_without_RPBE": [0.0, 0.0, 0.0]}}}, "in_rev-vdW-DF2": {"apart": {"Al(CH3)Cl2*": "Al to 7 Mo; C to 1 Mo; Cl to 1 Mo (×2)", "Al(CH3)Cl*": "Al to 7 Mo; C to 1 Mo; Cl to 1 Mo", "Cl*": "Cl to 3 Mo"}, "along_the_path": {"before": {"eV_against_the_top_on_the_structures_mesh": -0.27, "parting_Al1–Cl7_Å": 2.36, "bonded": "Al to 7 Mo; C to 1 Mo; Cl to 1 Mo (×2)"}, "top": {"eV_against_the_top_on_the_structures_mesh": 0.0, "parting_Al1–Cl7_Å": 2.58, "bonded": "Al to 7 Mo; C to 1 Mo; Cl to 1 Mo; Cl to 2 Mo"}, "after": {"eV_against_the_top_on_the_structures_mesh": -0.27, "parting_Al1–Cl7_Å": 3.49, "bonded": "Al to 7 Mo; C to 1 Mo; Cl to 1 Mo; Cl to 3 Mo"}}, "at_the_top": {"bonds_to_the_slab_Å": {"Al1–Mo(s)": [2.63, 2.63, 2.9, 3.0, 3.04, 3.06, 3.31], "C2–Mo(s)": [2.26], "Cl6–Mo(s)": [2.57], "Cl7–Mo(s)": [2.49, 2.8]}, "own_bonds_Å": {"Al1–C2": 2.19, "C2–H3": 1.1, "C2–H4": 1.11, "C2–H5": 1.11, "Al1–Cl6": 2.29, "Al1–Cl7": 2.58}, "bader_charge_e": -0.55, "bader_charges_e": {"Al1": 1.53, "C2": -0.7, "H3": 0.05, "H4": 0.02, "H5": 0.02, "Cl6": -0.77, "Cl7": -0.7}, "work_function_eV": {"clean": 4.27, "with_it": 4.24}, "d_band_centre_of_the_bonded_atoms_when_clean_eV": -0.17, "largest_move_of_a_slab_atom_Å": 0.16, "wavenumbers_cm-1": "52i 62 93 111 155 186 197 211 224 248 287 367 404 546 604 1161 1358 1368 2849 2922 2984", "structure_Å": "Al1 0.00 0.00 1.11; C2 -1.15 -1.44 2.30; H3 -0.75 -0.89 3.17; H4 -2.25 -1.39 2.40; H5 -0.80 -2.48 2.41; Cl6 1.83 0.07 2.49; Cl7 -1.86 1.58 1.94; Mo(s) 0.11 0.18 -1.51; Mo(s) -2.42 0.66 -0.64; Mo(s) 0.96 -2.24 -0.71; Mo(s) 1.79 2.12 -0.70; Mo(s) -0.71 2.71 0.04; Mo(s) 2.70 -0.32 0.10; Mo(s) -1.57 -1.87 0.12"}}, "notes": ["No barrier was sought between the gas and its adsorbed state."], "run_times": ["a search for a fragment's poses with the learned potential PET-MAD (91 atoms): 735 s on 16 vCPUs (Intel Xeon).", "a search for a step's saddles with the learned potential PET-MAD (91 atoms): 318 s on 16 vCPUs (AMD EPYC).", "rev-vdW-DF2 search for a saddle and its ends in our DFT code, with the learned potential PET-MAD choosing the steps (91 atoms): 1,836 s on 16 vCPUs (Intel Xeon).", "rev-vdW-DF2 relaxation of a slab in our DFT code (84 atoms): 71 s on 16 vCPUs (Intel Xeon).", "rev-vdW-DF2 single point on a slab in our DFT code, with a search for lower electronic states, 3 runs (84 to 91 atoms): 55 to 929 s each on 16 vCPUs (AMD EPYC, Intel Xeon).", "r²SCAN+rVV10 single point on a slab in our DFT code, with a search for lower electronic states, 2 runs (84 to 91 atoms): 183 to 512 s each on 16 vCPUs (AMD EPYC, Intel Xeon).", "optB88-vdW single point on a slab in our DFT code, with a search for lower electronic states, 2 runs (84 to 91 atoms): 81 to 84 s each on 16 vCPUs (AMD EPYC, Intel Xeon).", "RPBE single point on a slab in our DFT code, with a search for lower electronic states, 2 runs (84 to 91 atoms): 87 to 168 s each on 16 vCPUs (AMD EPYC, Intel Xeon).", "searches for saddles and their ends with a learned potential, and not DFT (91 atoms): 35 s on one shared H100.", "rev-vdW-DF2 force constants of an adsorbate by finite differences in our DFT code, 2 runs (91 atoms): 604 to 624 s each on 16 vCPUs (AMD EPYC)."]}